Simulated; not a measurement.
{"formula": "Na3Sc2TiTe6", "space_group": "C2/m", "property": "Bader charges", "method": {"name": "r²SCAN+rVV10, with Bader's analysis of the density", "program": "our DFT code", "known_error": "In our tests on over 100 crystals, our DFT code's and VASP's mean charges of an element differed by 0.01 e in the median, and by about 0.3 e at most, in perchlorates, where our DFT code's match a calculation with all the electrons."}, "notes": ["A Bader charge is not an oxidation state: in a salt it's usually smaller, and in an alloy it also counts how the atoms share the space.", "Our own script averages the atoms' charges, and gives any maximum of the density on a bond between two like atoms of a non-metal or metalloid to those atoms.", "The values leave out spin–orbit coupling.", "The remaining notes are on the crystal's structure and ground state.", "Without a U, the gap in r²SCAN+rVV10 of a compound with moments on an open d shell can be several times too narrow.", "With spin–orbit coupling a gap in r²SCAN+rVV10 is usually too narrow, so it needn't be nearer the real one than the gap without.", "r²SCAN+rVV10 can choose the wrong magnetic order, or give one to a crystal that really has none."], "caution": "The crystal's structure or ground state is in some doubt; see the notes after the results.", "values": {"mean_charges_e": {"Na": 0.85, "Sc": 1.71, "Ti": 1.49, "Te": -1.24}, "mean_basin_volumes_Å3": {"Na": 9.9, "Sc": 11.8, "Ti": 12.3, "Te": 44.9}}, "structure": {"cell": {"a": 7.222, "b": 12.52, "c": 7.792, "beta": 107.95}, "sites": [["Na", "2a", 0, 0, 0], ["Na", "4g", 0, 0.3313, 0], ["Sc", "4h", 0, 0.1671, 0.5], ["Ti", "2d", 0, 0.5, 0.5], ["Te", "4i", 0.2471, 0, 0.7197], ["Te", "8j", 0.2373, 0.3367, 0.7208]], "relaxed_in": "r²SCAN+rVV10", "starting_structure": "a calculated one from the Alexandria database"}, "ground_state": {"method": "r²SCAN+rVV10", "program": "our DFT code", "energy_above_hull_meV_per_atom": 9, "magnetic_order": "antiferromagnetic", "kind_of_order_is_decided_in_this_method": false}, "notes_on_the_results": {"notes": ["The remaining notes are on the crystal's structure and ground state.", "The magnetic order is undecided, since the lowest states are too close to rank with confidence. The spins lie 7.2 Å or more apart and hardly couple, so they would be paramagnetic at all but the lowest temperatures.", "The gap depends on the order: in r²SCAN+rVV10 and on the same k-points, another state, with a net moment of 1.0 μB per formula unit, has a gap that is 0.11 eV narrower.", "In its magnetic order, a distortion shifts atoms by up to 0.02 Å, which is averaged out in the structure that is given.", "The ground state's band edges weren't searched for again with spin–orbit coupling, so its gap with that may be too wide."]}, "run_times": {"this_property": ["Our DFT code, r²SCAN+rVV10 single point with Bader charges (24 atoms, 72 k-points, spin-polarised): 4.3 min on 16 vCPUs (Intel Xeon)."]}}